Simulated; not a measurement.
{"formula": "NaZnO", "space_group": "C2/m", "property": "effective masses", "method": {"name": "r²SCAN without spin–orbit coupling or phonons, as the bare bands' conductivity masses, averaged over each edge's carriers at 300 K", "program": "The DFT code and BoltzTraP2 26.3.1", "known_error": "In our tests against HSE06 with spin–orbit coupling, r²SCAN's mean masses were 8% off for the electrons of 12 semiconductors and 13% off for the holes of nine, which were mostly too light."}, "notes": ["A carrier's mass is the harmonic mean over directions.", "The distance to the next band is the least at one k-point, among the states within 0.1 eV of the edge.", "Values are capped at 50 mₑ. A heavier mass is only rough, and the interpolation's noise can make it far too light.", "Coordinates of k are in the reciprocal axes of the conventional cell.", "The remaining notes are on the crystal's structure and ground state.", "The gap of an oxide of Zn, Cd, In or tetravalent Sn in r²SCAN is often half the real one."], "structure": {"cell": {"a": 11.081, "b": 4.06, "c": 5, "beta": 110.9}, "sites": [["Na", "4i", 0.2327, 0, 0.2009], ["Zn", "4i", 0.494, 0, 0.7299], ["O", "4i", 0.3622, 0, 0.8988]], "relaxed_in": "r²SCAN", "starting_structure": "a calculated one from the Alexandria database"}, "values": {"electron_mass_mₑ": 0.57, "electron_masses_by_direction_mₑ": {"along b": 0.24, "along c": 1.0, "normal to the bc plane": 4.0}, "electron_density_of_states_mass_mₑ": 1.4, "effective_density_of_conduction_states_at_300_K_per_cm3": 4e+19, "conduction_bottom_at": "zone-boundary point k = (0.5, 0.5, −0.5)", "distance_to_the_next_conduction_band_eV": 2.7, "hole_mass_mₑ": 0.74, "hole_masses_by_direction_mₑ": {"along c": 0.38, "along b": 0.68, "normal to the bc plane": "over 50"}, "hole_density_of_states_mass_mₑ": 2.5, "effective_density_of_valence_states_at_300_K_per_cm3": 9.6e+19, "valence_top_at": "near k = (0, 0.48, 0.5)", "distance_to_the_next_valence_band_eV": 1.44}, "ground_state": {"method": "r²SCAN", "program": "dft", "energy_above_hull_meV_per_atom": 100, "magnetic_order": "none"}, "notes_on_the_results": {"notes": ["The valence band comes within 0.02 eV of its top at the zone-boundary point k = (0.5, 0.5, −0.5) too.", "Holes, whose edge lies at a point near k = (0, 0.48, 0.5): 0.38 mₑ along c, 0.68 along b and 52 normal to the bc plane, with a harmonic mean of 0.74. Their band comes within 0.02 eV of that edge at the zone-boundary point k = (0.5, 0.5, −0.5), where the gap counts as direct. Their density-of-states mass, with all bands and valleys, is 2.45 mₑ. At the edge's own wavevector, the next band lies 1.56 eV lower. Among the states within 0.1 eV of the edge, that vertical distance falls to about 1.44 eV."]}, "run_times": {"this_property": ["r²SCAN single point with band energies, 6 runs (6 atoms, 100 k-points): from 5 s (bands at 1 k-point) to 17 s (bands at 320 k-points) on 4 vCPUs (Intel Xeon), summing to 71 s.", "BoltzTraP2, band interpolation and Boltzmann transport (6 atoms, 2 bands, 664 irreducible k-points): 8 s on 4 vCPUs (AMD EPYC).", "Together these used 5.3 vCPU-minutes."]}}